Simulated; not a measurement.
{"formula": "Zn13Ga3", "space_group": "Amm2", "property": "Bader charges", "method": {"name": "r²SCAN, with Bader's analysis of the density", "program": "our DFT code", "known_error": "In our tests on over 100 crystals, our DFT code's and VASP's mean charges of an element differed by 0.01 e in the median, and by about 0.3 e at most, in perchlorates, where our DFT code's match a calculation with all the electrons."}, "notes": ["Sites are numbered by element in the order of the structure's list, and are given only where an element's atoms differ by 0.05 e or more.", "A Bader charge is not an oxidation state: in a salt it's usually smaller, and in an alloy it also counts how the atoms share the space.", "Our own script averages the atoms' charges, and gives any maximum of the density on a bond between two like atoms of a non-metal or metalloid to those atoms.", "Electrons between the atoms, as in an electride, count as an atom's unless the density has a maximum there."], "caution": "The crystal's structure or ground state is in some doubt; see the notes after the results.", "values": {"mean_charges_e": {"Zn": 0.01, "Ga": -0.03}, "charges_of_unlike_sites_e": {"Zn1": 0.01, "Zn2": 0.05, "Zn3": 0.0, "Zn4": 0.0, "Zn5": 0.02, "Zn6": 0.01, "Zn7": 0.0}, "mean_basin_volumes_Å3": {"Zn": 16.8, "Ga": 18.8}}, "structure": {"cell": {"a": 5.036, "b": 8.326, "c": 13.134}, "sites": [["Zn", "2a", 0, 0, -0.0011], ["Zn", "2a", 0, 0, 0.4931], ["Zn", "2b", 0.5, 0, 0], ["Zn", "4c", 0.2494, 0, 0.3146], ["Zn", "4d", 0, 0.2496, 0.2436], ["Zn", "4e", 0.5, 0.2492, 0.2437], ["Zn", "8f", 0.2496, 0.2506, 1.0674], ["Ga", "2b", 0.5, 0, 0.4921], ["Ga", "4c", 0.2505, 0, 0.8207]], "relaxed_in": "r²SCAN", "starting_structure": "a calculated one from the Alexandria database"}, "ground_state": {"method": "r²SCAN", "program": "our DFT code", "energy_above_hull_meV_per_atom": 28, "magnetic_order": "none"}, "notes_on_the_results": {"notes": ["The remaining notes are on the crystal's structure and ground state.", "The crystal's relaxation moved far from the starting structure."]}, "run_times": {"this_property": ["Our DFT code, r²SCAN single point with Bader charges (16 atoms, 336 k-points): 19 s on 16 vCPUs (AMD EPYC)."]}}